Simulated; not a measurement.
{"formula": "FrAuH3", "space_group": "I4/mmm", "property": "spin–orbit splittings at the band edges", "method": {"name": "r²SCAN with spin–orbit coupling", "program": "dft", "known_error": "In our tests on 11 semiconductors with no atom heavier than tellurium, r²SCAN's split-off energies were typically 5% under the measured ones (in Carrier and Wei, arXiv:cond-mat/0403409), while its gaps are usually too narrow, and its spin splittings have had only one test against measurement (Sakano et al., arXiv:1205.3005)."}, "notes": ["The bands, and so the gap, were made self-consistent with spin–orbit coupling, with no atom moved.", "The crystal has an inversion, which with time reversal keeps every level twofold, so no band's spins are split.", "Coordinates of k are in the reciprocal axes of the conventional cell.", "The remaining notes are on the crystal's structure and ground state.", "Nearly all the compounds of Fr from which the hull is built are copies of like elements' compounds, so a missing competing phase is likelier than usual.", "The gap in r²SCAN is typically 20 to 30% too narrow, by our tests."], "values": {"r²SCAN_gap_without_the_coupling_eV": 3.28, "r²SCAN_gap_with_the_coupling_eV": 3.2, "valence_top_at": "near k = (0.43, 0, 0)", "conduction_bottom_at": "near k = (0.27, 0.26, 0.48)", "valence_spin_splitting_meV": 0, "valence_spin_splitting_coefficient_α_eV_Å": 0, "conduction_spin_splitting_meV": 0, "conduction_spin_splitting_coefficient_α_eV_Å": 0}, "structure": {"cell": {"a": 6.558, "c": 9.24}, "sites": [["Fr", "4d", 0, 0.5, 0.25], ["Au", "2a", 0, 0, 0], ["Au", "2b", 0, 0, 0.5], ["H", "4e", 0, 0, 0.1784], ["H", "8h", 0.3236, 0.3236, 0]], "relaxed_in": "r²SCAN", "starting_structure": "a guess, made by putting other elements into another crystal's structure, with its cell estimated from like compounds, by learned potentials and a fit to DFT's volumes"}, "ground_state": {"method": "r²SCAN", "program": "dft", "energy_above_hull_meV_per_atom": 0, "magnetic_order": "none"}, "notes_on_the_results": {"notes": ["Without the coupling, neither edge is a threefold level that lies clear of the other bands, so no split-off energy is given."]}, "run_times": {"this_property": ["r²SCAN+SOC single point with band energies (10 atoms, 75 k-points, with a search for the band edges over many further k-points): 2.4 min on 16 vCPUs (Intel Xeon)."]}}